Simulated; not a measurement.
{"formula": "LiGaRh4O8", "space_group": "F-43m", "property": "electronic permittivity and Born charges", "method": {"name": "HSE06 perturbation theory, with the ions held, on the structure from r²SCAN", "program": "dft", "known_error": "In our tests of HSE06 on 19 crystals without moments, the electronic permittivity was typically 2% from the measured one, and at worst 35% too low."}, "notes": ["The indices and the reflectance, at normal incidence, hold well below the gap and above the vibrations, and the polarisability is by Clausius and Mossotti's relation.", "Tensors have x along a and y in the plane of a and b, and a Born tensor is that of the atom at its site's listed position, with a row for each direction of the field. An element's sites are numbered in the structure's order.", "The structure's stability wasn't tested in HSE06.", "The remaining notes are on the crystal's structure and ground state.", "In our tests on compounds of Rh, Ir, Pd, Pt or Au with oxygen or a halogen, the gap in r²SCAN was typically 30 to 50% narrower than HSE06's, which may itself be too wide."], "caution": "Some of these results are doubtful; see the notes after them.", "structure": {"cell": {"a": 8.472}, "sites": [["Li", "4a", 0, 0, 0], ["Ga", "4c", 0.25, 0.25, 0.25], ["Rh", "16e", 0.6269, 0.6269, 0.6269], ["O", "16e", 0.3792, 0.3792, 0.3792], ["O", "16e", 0.8637, 0.8637, 0.8637]], "relaxed_in": "r²SCAN", "starting_structure": "a calculated one from the Materials Cloud three-dimensional crystals database, as copied in the data set Massive Atomic Diversity"}, "values": {"electronic_permittivity": 5.37, "refractive_index": 2.32, "principal_refractive_indices": [2.316, 2.316, 2.316], "birefringence": 0.0, "reflectance_below_the_gap": 0.158, "electronic_polarisability_Å3_per_formula_unit": 21.5, "electronic_permittivity_tensor": [[5.37, 0, 0], [0, 5.37, 0], [0, 0, 5.37]], "born_charges_e": [{"site": "Li", "mean": 1.26}, {"site": "Ga", "mean": 3.15}, {"site": "Rh", "mean": 2.76, "tensor": [[2.76, 0.51, 0.51], [0.51, 2.76, 0.51], [0.51, 0.51, 2.76]]}, {"site": "O1", "mean": -2.17, "tensor": [[-2.17, -0.04, -0.04], [-0.04, -2.17, -0.04], [-0.04, -0.04, -2.17]]}, {"site": "O2", "mean": -1.69, "tensor": [[-1.69, 0.11, 0.11], [0.11, -1.69, 0.11], [0.11, 0.11, -1.69]]}]}, "ground_state": {"method": "r²SCAN", "program": "dft", "energy_above_hull_meV_per_atom": 11, "magnetic_order": "none"}, "notes_on_the_results": {"notes": ["Where the gap without exact exchange is narrow or closed, as it is here, HSE06's electronic permittivity can be far off."]}, "run_times": {"this_property": ["HSE06 single point (14 atoms, 4×4×4 k-mesh): 19 s on 16 vCPUs (AMD EPYC).", "HSE06 DFPT permittivity and Born charges with their ground state (14 atoms, 4×4×4 k-mesh, further k-points of its own for the field's response): 51 s on 16 vCPUs (AMD EPYC).", "Together these used 19 vCPU-minutes."]}}